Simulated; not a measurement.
{"material": "amorphous Ti₀.₇Sc₀.₃O₁.₁₃N₀.₄₈ on GaN", "family": "amorphous insulators on GaN and silicon carbide", "design": {"channel": "GaN", "host": "Ti", "guest": "Sc", "share": 0.3, "nitrogen": 0.3}, "what": "one cell of amorphous Ti₀.₇Sc₀.₃O₁.₁₃N₀.₄₈", "formula": "Sc12Ti29N20O46", "method": "Quenched from the melt with the learned potential PET-MAD, which also gave the vibrations, and relaxed with its cell in r²SCAN (our DFT code). The gap with vibrations is from one snapshot, so its difference from the gap at rest is noisy. A gap is at Γ. It passes over one filled level for every 20 anions, and up to as many empty ones that are spread over fewer than ten atoms. The optical permittivity is from r²SCAN in VASP.", "check_against_measurements": {"summary": "Barriers for holes were compared with 18 photoemission values from three groups, mostly of simple oxides on GaN. A change of insulator within one group's values was 0.63 eV off, against 1.03 eV for predicting no change, but among the metal oxides alone it was hardly better than predicting no change. Barriers for electrons failed the same check (1.6 eV off, no better than no change), and oxynitrides, the interface's own dipole and the other properties are unchecked.", "properties": {"barrier for holes": {"bar": "missed, with an error in a change of 0.63 eV, where 0.5 was allowed and predicting no change gives 1.03", "least_change_taken_as_resolved": "0.65 eV"}}, "failed": {"barrier for electrons": "an error in a change of 1.63 eV, against a bar of 0.50 and 1.60 for predicting no change"}}, "known_limit": "Against 12 measured cases on GaN and SiC, ten of this method's conduction edges were within about 0.8 eV, as often high as low. MgO's was about 3 eV too low, and that of an oxide of Al and Ti 1.5 eV too high. So a change in the barrier for electrons between insulators was no better than predicting none.", "caveats": ["By our own rule, a cell is partly crystallised if its cations' strongest Bragg peak is over half a perfect crystal's. Glassy ones have 0.15 to 0.4 of it, and some lie between.", "The hybrid's gaps of these glasses can miss those of real films by about 2 eV either way. Silica's is 9.9 eV against a measured 8.9 (Afanas'ev and Stesmans, 2000), and MgO's barriers on GaN are 2.3 eV for holes and 0.1 for electrons, against a measured 1.2 and 2.8 (Supardan and colleagues, 2019)."], "quench_ps": 14.7, "partly_crystallised": false, "gap_ev": {"r2scan": 2.525, "hse06": 3.441, "dielectric_dependent_pbe0": 3.52, "dielectric_dependent_pbe0_with_vibrations": 3.24}, "cations": {"Sc": {"anions_around": 6.167, "median_bond_angstrom": 2.156}, "Ti": {"anions_around": 5.207, "median_bond_angstrom": 1.937}}, "largest_force_left_ev_angstrom": 0.058, "structure_from_learned_potential": {"lattice_angstrom": [[10.97, 0.0, 0.0], [0.0, 10.97, 0.0], [0.0, 0.0, 10.97]], "sites_fractional": [["Ti", 0.2423, 0.5757, 0.1819], ["Ti", 0.1763, 0.4191, 0.4559], ["Sc", 0.5418, 0.9285, 0.1419], ["Ti", 0.9268, 0.0499, 0.4229], ["N", 0.4764, 0.9401, 0.5321], ["Ti", 0.2962, 0.4578, 0.74], ["Ti", 0.9799, 0.0176, 0.1622], ["Ti", 0.5055, 0.4886, 0.9702], ["N", 0.8332, 0.5533, 0.4989], ["O", 0.5954, 0.4348, 0.1283], ["O", 0.2389, 0.3761, 0.8963], ["Ti", 0.3086, 0.0742, 0.1227], ["O", 0.1318, 0.4642, 0.1101], ["Ti", 0.6256, 0.7462, 0.9612], ["N", 0.9547, 0.899, 0.4916], ["O", 0.367, 0.9531, 0.7304], ["O", 0.4817, 0.1157, 0.1151], ["O", 0.5713, 0.7487, 0.125], ["N", 0.1965, 0.7364, 0.1745], ["Ti", 0.5838, 0.833, 0.4396], ["O", 0.9121, 0.0297, 0.9866], ["Sc", 0.5406, 0.5869, 0.2246], ["N", 0.4372, 0.513, 0.8096], ["N", 0.3179, 0.0433, 0.2943], ["O", 0.9873, 0.6833, 0.3698], ["Ti", 0.8242, 0.9297, 0.8764], ["Ti", 0.3104, 0.9495, 0.8936], ["Ti", 0.1393, 0.3074, 0.187], ["O", 0.4513, 0.436, 0.3321], ["Sc", 0.0698, 0.1221, 0.9308], ["Sc", 0.0152, 0.2426, 0.668], ["N", 0.5959, 0.9719, 0.3222], ["N", 0.3516, 0.2787, 0.7247], ["N", 0.3728, 0.6832, 0.6195], ["N", 0.6502, 0.5788, 0.947], ["O", 0.9043, 0.5134, 0.8189], ["Sc", 0.0823, 0.4725, 0.9235], ["O", 0.9582, 0.8849, 0.789], ["O", 0.849, 0.6189, 0.1506], ["Ti", 0.8403, 0.6062, 0.9882], ["Sc", 0.0536, 0.9754, 0.6478], ["O", 0.7706, 0.1292, 0.4734], ["N", 0.071, 0.0239, 0.3127], ["O", 0.1901, 0.832, 0.9042], ["Sc", 0.1036, 0.8252, 0.3332], ["Sc", 0.0698, 0.7256, 0.7889], ["O", 0.2615, 0.7706, 0.4317], ["Ti", 0.5085, 0.6324, 0.6961], ["O", 0.4799, 0.1101, 0.8425], ["N", 0.5051, 0.6887, 0.3865], ["Ti", 0.8729, 0.5529, 0.3124], ["O", 0.5767, 0.1977, 0.6255], ["O", 0.2951, 0.2565, 0.1385], ["O", 0.3945, 0.5526, 0.0949], ["O", 0.3185, 0.4505, 0.5514], ["Ti", 0.3002, 0.8547, 0.5809], ["Ti", 0.8965, 0.7369, 0.5009], ["O", 0.9069, 0.4, 0.2654], ["O", 0.9776, 0.8488, 0.1689], ["O", 0.705, 0.9958, 0.7573], ["N", 0.7923, 0.7715, 0.9317], ["Ti", 0.8418, 0.3533, 0.8652], ["O", 0.023, 0.6608, 0.9697], ["Ti", 0.4251, 0.1394, 0.673], ["O", 0.9627, 0.672, 0.6454], ["Ti", 0.4504, 0.0644, 0.4022], ["Sc", 0.4777, 0.3432, 0.4884], ["N", 0.7009, 0.5201, 0.3123], ["O", 0.8453, 0.0551, 0.2623], ["O", 0.1629, 0.8222, 0.6678], ["O", 0.3605, 0.1778, 0.5074], ["O", 0.7425, 0.7594, 0.4224], ["Ti", 0.354, 0.6241, 0.4546], ["O", 0.6975, 0.2264, 0.1695], ["Sc", 0.5586, 0.8994, 0.7075], ["Sc", 0.6069, 0.1398, 0.9673], ["O", 0.0452, 0.1962, 0.1128], ["Ti", 0.1027, 0.8028, 0.0585], ["N", 0.0582, 0.4157, 0.5834], ["Ti", 0.1888, 0.1107, 0.4039], ["O", 0.0007, 0.2946, 0.8651], ["N", 0.2617, 0.107, 0.9415], ["N", 0.1634, 0.2827, 0.353], ["O", 0.0392, 0.1411, 0.5137], ["Ti", 0.7457, 0.1685, 0.6783], ["O", 0.1399, 0.9812, 0.0818], ["O", 0.1652, 0.5614, 0.786], ["Ti", 0.3526, 0.2477, 0.8946], ["O", 0.5176, 0.7677, 0.8286], ["O", 0.5665, 0.5043, 0.5735], ["O", 0.65, 0.9621, 0.0012], ["N", 0.5456, 0.2102, 0.3608], ["Ti", 0.9214, 0.4991, 0.6345], ["O", 0.7272, 0.2244, 0.8489], ["N", 0.2209, 0.5466, 0.3482], ["Sc", 0.4851, 0.2964, 0.1975], ["O", 0.4924, 0.3133, 0.9745], ["O", 0.3813, 0.9246, 0.0435], ["Ti", 0.6887, 0.1219, 0.3231], ["O", 0.1139, 0.1108, 0.7532], ["O", 0.8355, 0.3313, 0.6737], ["N", 0.8321, 0.4155, 0.0194], ["Ti", 0.758, 0.3831, 0.1683], ["O", 0.6194, 0.75, 0.6122], ["O", 0.2123, 0.99, 0.526], ["Ti", 0.6678, 0.5913, 0.4642], ["O", 0.8916, 0.1005, 0.6836]]}, "structure_after_r2scan": {"lattice_angstrom": [[11.145, -0.093, -0.074], [-0.093, 10.813, 0.069], [-0.074, 0.069, 11.035]], "sites_fractional": [["Ti", 0.2449, 0.5766, 0.1837], ["Ti", 0.1806, 0.4221, 0.4558], ["Sc", 0.5454, 0.9238, 0.1377], ["Ti", 0.9297, 0.0546, 0.4213], ["N", 0.4793, 0.9468, 0.5313], ["Ti", 0.2888, 0.4492, 0.742], ["Ti", 0.9857, 0.0256, 0.1654], ["Ti", 0.5029, 0.4925, 0.9734], ["N", 0.824, 0.555, 0.5101], ["O", 0.5984, 0.4436, 0.1305], ["O", 0.2322, 0.36, 0.8939], ["Ti", 0.3122, 0.0608, 0.1241], ["O", 0.1391, 0.4608, 0.111], ["Ti", 0.6303, 0.7437, 0.9602], ["N", 0.9603, 0.9005, 0.489], ["O", 0.3765, 0.9537, 0.735], ["O", 0.4816, 0.1081, 0.1125], ["O", 0.5774, 0.7424, 0.1211], ["N", 0.1883, 0.7349, 0.1741], ["Ti", 0.5798, 0.8402, 0.4383], ["O", 0.9242, 0.0246, 0.9798], ["Sc", 0.535, 0.5877, 0.2345], ["N", 0.4246, 0.511, 0.8158], ["N", 0.3196, 0.0461, 0.2972], ["O", 0.9718, 0.6809, 0.3658], ["Ti", 0.8318, 0.929, 0.8709], ["Ti", 0.3144, 0.9359, 0.8952], ["Ti", 0.1537, 0.3017, 0.1835], ["O", 0.444, 0.4289, 0.3194], ["Sc", 0.0797, 0.1217, 0.9301], ["Sc", 0.0145, 0.2424, 0.6648], ["N", 0.5961, 0.9737, 0.3189], ["N", 0.3469, 0.2744, 0.7225], ["N", 0.3717, 0.6931, 0.6258], ["N", 0.6476, 0.5758, 0.9354], ["O", 0.904, 0.5157, 0.8129], ["Sc", 0.083, 0.4623, 0.9257], ["O", 0.9574, 0.8781, 0.7828], ["O", 0.8292, 0.5969, 0.1495], ["Ti", 0.8425, 0.6017, 0.9864], ["Sc", 0.0544, 0.9761, 0.6479], ["O", 0.7733, 0.1237, 0.4678], ["N", 0.0741, 0.0235, 0.3144], ["O", 0.1837, 0.8302, 0.9097], ["Sc", 0.0949, 0.8191, 0.3295], ["Sc", 0.0693, 0.7213, 0.7904], ["O", 0.2511, 0.782, 0.4404], ["Ti", 0.5008, 0.6309, 0.7049], ["O", 0.4874, 0.1244, 0.8393], ["N", 0.4909, 0.6978, 0.3878], ["Ti", 0.8493, 0.5467, 0.3228], ["O", 0.5822, 0.1993, 0.6231], ["O", 0.2994, 0.2477, 0.1321], ["O", 0.3929, 0.5561, 0.0965], ["O", 0.3178, 0.457, 0.5519], ["Ti", 0.298, 0.8632, 0.5893], ["Ti", 0.8957, 0.7407, 0.4997], ["O", 0.8754, 0.3894, 0.2767], ["O", 0.9768, 0.8515, 0.1697], ["O", 0.7087, 0.992, 0.7502], ["N", 0.7952, 0.7715, 0.9328], ["Ti", 0.8448, 0.3487, 0.8546], ["O", 0.017, 0.6562, 0.9727], ["Ti", 0.4321, 0.1422, 0.672], ["O", 0.9769, 0.6721, 0.6359], ["Ti", 0.4557, 0.0724, 0.4004], ["Sc", 0.4821, 0.3488, 0.4787], ["N", 0.6838, 0.5361, 0.3333], ["O", 0.852, 0.0655, 0.2577], ["O", 0.1669, 0.8285, 0.6782], ["O", 0.3717, 0.188, 0.501], ["O", 0.7382, 0.7724, 0.4381], ["Ti", 0.3451, 0.6394, 0.4607], ["O", 0.6917, 0.2242, 0.1524], ["Sc", 0.5597, 0.8978, 0.7061], ["Sc", 0.6126, 0.1451, 0.9739], ["O", 0.0486, 0.1987, 0.1081], ["Ti", 0.0949, 0.8034, 0.06], ["N", 0.0605, 0.4181, 0.579], ["Ti", 0.1934, 0.1125, 0.4058], ["O", 0.9995, 0.2921, 0.8615], ["N", 0.2709, 0.0943, 0.9374], ["N", 0.172, 0.2846, 0.3507], ["O", 0.0418, 0.1453, 0.5105], ["Ti", 0.7469, 0.1608, 0.6759], ["O", 0.1448, 0.9827, 0.088], ["O", 0.1611, 0.5561, 0.7914], ["Ti", 0.3582, 0.2408, 0.8933], ["O", 0.518, 0.7693, 0.8321], ["O", 0.558, 0.5056, 0.5824], ["O", 0.6488, 0.964, 0.9973], ["N", 0.5565, 0.2153, 0.3562], ["Ti", 0.927, 0.5014, 0.6343], ["O", 0.732, 0.2177, 0.8446], ["N", 0.2222, 0.5539, 0.3504], ["Sc", 0.4878, 0.2956, 0.1908], ["O", 0.4915, 0.3154, 0.9809], ["O", 0.3804, 0.9109, 0.0489], ["Ti", 0.6927, 0.123, 0.3181], ["O", 0.1109, 0.1125, 0.7541], ["O", 0.8407, 0.3296, 0.6708], ["N", 0.837, 0.4105, 0.0095], ["Ti", 0.7577, 0.3849, 0.1527], ["O", 0.6141, 0.7442, 0.6163], ["O", 0.2184, 0.0058, 0.5397], ["Ti", 0.664, 0.602, 0.4877], ["O", 0.8934, 0.0962, 0.6761]]}, "run_times": ["r²SCAN and HSE06 on the channel's crystal in our DFT code (4 atoms): 11 s on 16 vCPUs (Intel Xeon).", "melt, quench and vibrations of the glass with PET-MAD, 6 runs (107 atoms): 2,523 to 2,847 s each on 4 vCPUs (AMD EPYC).", "r²SCAN relaxation of the glass in our DFT code, 6 runs (107 atoms): 175 to 436 s each on 16 vCPUs (AMD EPYC).", "levels of the glass in our DFT code, once with HSE06 and twice with dielectric-dependent PBE0, 6 runs (107 atoms): 275 to 639 s each on 16 vCPUs (AMD EPYC, Intel Xeon).", "melt and quench of the insulator on the channel with PET-MAD, 10 runs (288 atoms): 622 to 2,831 s each on 16 vCPUs (AMD EPYC, Intel Xeon).", "r²SCAN relaxation of the stack in our DFT code, 10 runs (378 atoms): 328 to 604 s each on 16 vCPUs (AMD EPYC)."]}